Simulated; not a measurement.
{"property": "capture of carriers at a defect's level", "host": "rutile TiO₂", "formula": "TiO2", "space_group": "P4_2/mnm", "defect": "Ru on a site of Ti", "symbol": "Ru_Ti", "level": "(+1/0)", "series": ["Capture at the levels of Ru_Ti in rutile TiO₂", "Capture at the (+1/0) level of Ru_Ti in rutile TiO₂, alone and with a neighbouring defect", "Capture at the (+1/0) level of defects on a site of Ti in rutile TiO₂", "Capture at the (+1/0) level of Ru on a cation's site, in several hosts"], "method": "Every value is calculated by DFT, and not measured, in our plane-wave PAW DFT code. Each is under its method's name: the screened hybrid HSE06; DD-r²SCAN, which is r²SCAN with a share of 1/ε∞ = 0.143 of unscreened exact exchange; the middle-range hybrid HISS; or plain r²SCAN, whose gap is too narrow. The cell has 144 sites, on r²SCAN's lattice, with one mean-value k-point and smooth cutoffs centred on 510 eV (HSE06 and HISS) and 540 eV (DD-r²SCAN and r²SCAN). Each charge's start came from a search of many sites, shapes and spins in r²SCAN and HSE06. HSE06 relaxed those starts. To find two states that a downhill path joins, one charge's structure is then given the other charge and relaxed. Each method relaxed both states at those spins, and followed each along the line through the minima, with closed shells kept unpolarised. Lower electronic states were searched for at both minima's structures, and not at the other points. The points take a looser SCF tolerance than the default, which moved a test's energy by under 0.2 meV. Where the carrier leaves its orbital on the defect, the difference of the two curves is extended as a straight line. Levels have Kumagai and Oba's correction (Phys. Rev. B 89, 195205), and count from that method's own band edges. The ions beyond the cell are added, as a second vibration that a point charge displaces, to the relaxation energies, Huang–Rhys factors, light, barriers and cross-sections. Cross-sections follow Alkauskas, Yan and Van de Walle (Phys. Rev. B 90, 075202), on each method's anharmonic curves. All take HSE06's electron–phonon coupling with the bands within 26 meV of the edge, uncorrected for the cell's charge, and a point charge's Sommerfeld factor at HSE06's harmonic mean mass. That analysis is by our own code. There is no spin–orbit coupling, dispersion term, vibrational entropy or narrowing of the gap by vibrations.", "lab_check": {"result": "This kind missed most of the marks that were set before it was compared with measurements. Only its levels passed. The figures are HSE06's, mostly for Si, Ge and GaN, and no gate oxide or silicon nitride was checked.", "levels": "Passed in HSE06 and DD-r²SCAN, and missed in the other two. 55 of 57 were found, and missed by 0.13 eV on average (10% of the gap), and by up to 0.67. DD-r²SCAN's missed by 0.13, HISS's by 0.18 and r²SCAN's by 0.28. Differences within a host missed by 0.14 eV, which is 90% of their mean size, though those over 0.2 eV had the right sign in 93% of pairs. The only three in oxides (Ga₂O₃ and ZnO) were all about 0.4 eV too shallow (34 to 71% of their depth). HSE06's gaps of GaN and AlN are 8% too narrow, and the other hybrids' 5 to 16% too wide. Oxides' gaps may be further off.", "relaxation_energies": "Missed. 20 were too large by 0.17 eV on average (53% of the measured mean), as an offset and not a factor, and the other hybrids' were larger still. In GaN about 0.07 eV of that comes from how the measured ones are defined. Changes within a host were good to 28%, and those over 0.1 eV had the right sign in 96% of pairs. Ten phonon energies were 37% too low, largely as they leave out the ions beyond the cell.", "light": "Missed. All 16 energies were too low, by 0.45 eV on average (17%; DD-r²SCAN's missed by 12% and HISS's by 11%) and by up to 1.3 in ZnO, though changes over 0.2 eV within a host all had the right sign. Ten widths in GaN were within 11% on average, but their order was unreliable.", "cross_sections": "Missed badly. 30 of 44 got a value. The 16 that release under three times their relaxation energy were off by a median factor of 10, and by up to 10⁵. The other 14 were off by a median factor of about 6,000, and by up to 10¹⁰ or more, nearly all too low, as were all 7 at attractive centres.", "barriers": "Missed. The cross-sections' own had a value for only 11, which missed by 0.02 eV on average, or as much as their size. Of the 16 classical barriers on the curves, 8 were under 0.1 eV, and the rest were 0.12 to 2.3 eV. So a high barrier or a small cross-section here doesn't show that the real capture is slow."}, "known_error": "A random sample, of 69 levels of 25 defects, was repeated in HSE06 in a cell about twice as large, at one k-point. In gaps over 2 eV the levels moved by 0.3% of the gap on average, the relaxation energies by 1.5% of their mean and the barriers by 5% of theirs. In narrower gaps those were 1.3%, 7% and 27%, the last mostly in a few cases. Cross-sections typically moved under twofold, but at worst by over 10⁵ (in Ge). By the later, fuller set of those repeats, about one in nine distances between the minima, and one in seven Huang–Rhys factors, moved by 10% or more. Searching 26 crossings in all coordinates changed their barriers by about 20% of their mean, and lowered 5 by over 0.1 eV. In a small cell, VASP's HSE06 repeated 172 sums of the two relaxation energies to 0.3% of their mean in the wider gaps, and to 0.5% in the narrower. In one more it ended in another electronic state, and was 55% higher. A barrier that rests on an extended curve is rough. Searching 47 defects again, with three times the random moves, found a state that was over 0.1 eV lower at 5 of their 154 stable charges (3%), all in oxides.", "definitions": "Q is the mass-weighted distance along the straight line from the higher charge's minimum (x = 0) to the lower's (x = 1). A charge's relaxation energy is its energy at the other's structure above its own minimum. Its phonon energy is from the cell's curvature along Q about that minimum, and its Huang–Rhys factor counts the phonons in its relaxation. A barrier on the curves is the least classical energy at which the two states meet, with the carrier at its band's edge. Tunnelling or a crossing off the line can make a real activation energy far lower, and a repulsive centre's field adds to it. Marcus's is (released − λ)²/4λ, for the mean relaxation energy λ, where the two are within twofold. A capture is inverted if it releases more than the final charge's relaxation energy. Light's energies are vertical ones, between the level and that band's edge. They're given where they lie in the gap and both charges keep the carrier on the defect, and don't show that it glows. A width is at half height, for a Gaussian. It takes one vibration along the line for all those in the cell, and so is narrower than they would give wherever soft and stiff ones both take part. A cross-section is for direct capture by many phonons alone, into one final structure, and is the coefficient over √(3kT/m), with the density-of-states mass. It leaves out capture through excited or hydrogen-like states, other vibrations, Auger capture and light, so a real one can be far larger. The carrier is taken to be in its band, though many oxides trap holes by themselves. A host's atom between the sites, with an empty site beside it, has sometimes just swung aside by about 1 Å, with its bonds whole. A small v is a vacancy.", "notes_with_values_in_HSE06_unless_they_name_another_method": ["This host has a very soft polar vibration, so its values depend more than most on the cell and the lattice.", "In this host HSE06 traps a hole with no defect, about 0.23 eV from its band's edge, and an electron about 0.21 eV from its own. So a defect binds one only by as much as its level is deeper than that.", "Some of these results are doubtful; see the notes after them."], "band_gap_eV": {"HSE06": 3.42, "DD-r²SCAN": 3.47, "HISS": 4.16, "r²SCAN": 2.22}, "level_above_valence_band_eV": {"HSE06": 1.58, "DD-r²SCAN": 1.71, "HISS": 1.82, "r²SCAN": 1.15}, "distance_between_the_minima_u½Å": {"HSE06": 2.21, "DD-r²SCAN": 1.79, "HISS": 1.22, "r²SCAN": 1.52}, "longest_move_of_an_atom_Å": {"HSE06": 0.08, "DD-r²SCAN": 0.08, "HISS": 0.08, "r²SCAN": 0.09}, "part_of_each_relaxation_energy_from_ions_beyond_the_cell_eV": 0.26, "states": [{"charge": 1, "net_spin_μB": 3, "structure_in_HSE06": "One Ru lies on a 6-fold site of Ti, with 6 O at 1.92 to 1.96 Å.", "relaxation_energy_eV": {"HSE06": 0.84, "DD-r²SCAN": 0.83, "HISS": 0.9, "r²SCAN": 0.76}, "phonon_energy_meV": {"HSE06": 33, "DD-r²SCAN": 40, "HISS": 62, "r²SCAN": 44}, "Huang_Rhys_factor": {"HSE06": 21.0, "DD-r²SCAN": 17.0, "HISS": 13.0, "r²SCAN": 14.0}}, {"charge": 0, "net_spin_μB": 2, "structure_in_HSE06": "One Ru lies on a 6-fold site of Ti, with 6 O at 1.94 to 2.00 Å.", "relaxation_energy_eV": {"HSE06": 0.86, "DD-r²SCAN": 0.84, "HISS": 0.92, "r²SCAN": 0.73}, "phonon_energy_meV": {"HSE06": 32, "DD-r²SCAN": 39, "HISS": 61, "r²SCAN": 42}, "Huang_Rhys_factor": {"HSE06": 21.0, "DD-r²SCAN": 18.0, "HISS": 14.0, "r²SCAN": 14.0}}], "electron_capture": {"reaction": "Ru_Ti(+1) + e⁻ → Ru_Ti(0)", "centre": "attractive", "energy_released_eV": {"HSE06": 1.84, "DD-r²SCAN": 1.77, "HISS": 2.33, "r²SCAN": 1.07}, "barrier_rests_on_an_extended_curve_in": "HSE06, DD-r²SCAN, HISS and r²SCAN", "barrier_on_the_curves_eV": {"r²SCAN": 0.04}, "Marcus's_barrier_eV": {"HSE06": 0.29, "DD-r²SCAN": 0.26, "HISS": 0.56, "r²SCAN": 0.04}, "emitted_light_eV": {"HSE06": 0.98, "DD-r²SCAN": 0.93, "HISS": 1.41, "r²SCAN": 0.34}, "its_width_at_0_K_eV": {"HSE06": 0.49, "DD-r²SCAN": 0.51, "HISS": 0.6}, "absorbed_light_that_frees_the_carrier_eV": {"HSE06": 2.69, "DD-r²SCAN": 2.59, "HISS": 3.23, "r²SCAN": 1.82}, "doubts_on_the_cross_section": "With the coupling at Ru_Ti(+1) instead, HSE06 gives 3.3e-18 cm². An attractive centre often captures much faster through its hydrogen-like states.", "direct_multiphonon_cross_section_at_300_K_cm²": {"HSE06": 1.7e-19, "DD-r²SCAN": 2.5e-19, "HISS": 2.6e-21, "r²SCAN": 2e-17}, "its_range_among_the_hybrids_in_decades": 2.0, "in_HSE06": {"coupling_eV_per_u½Å": 0.0028, "coupling_taken_at": "Ru_Ti(0)", "Sommerfeld_factor_at_300_K": 1.1, "coefficient_at_300_K_cm³_per_s": 2.2e-12, "cross_section_cm²": {"150 K": 9e-20, "450 K": 4e-19}, "its_activation_energy_near_300_K_eV": 0.04}}, "hole_capture": {"reaction": "Ru_Ti(0) + h⁺ → Ru_Ti(+1)", "centre": "neutral", "energy_released_eV": {"HSE06": 1.58, "DD-r²SCAN": 1.71, "HISS": 1.82, "r²SCAN": 1.15}, "barrier_on_the_curves_eV": {"r²SCAN": 0.05}, "Marcus's_barrier_eV": {"HSE06": 0.16, "DD-r²SCAN": 0.23, "HISS": 0.23, "r²SCAN": 0.06}, "emitted_light_eV": {"HSE06": 0.73, "DD-r²SCAN": 0.88, "HISS": 0.93, "r²SCAN": 0.39}, "its_width_at_0_K_eV": {"HSE06": 0.48, "DD-r²SCAN": 0.5, "HISS": 0.58}, "absorbed_light_that_frees_the_carrier_eV": {"HSE06": 2.44, "DD-r²SCAN": 2.55, "HISS": 2.74, "r²SCAN": 1.87}, "doubts_on_the_cross_section": "The coupling along the line is very weak, as it is where symmetry forbids it, so other vibrations, or a band just past the edge, may carry the capture.", "direct_multiphonon_cross_section_at_300_K_cm²": {"HSE06": 1.2e-20, "DD-r²SCAN": 2.1e-21, "HISS": 1.4e-21, "r²SCAN": 8.1e-20}, "its_range_among_the_hybrids_in_decades": 0.9, "in_HSE06": {"coupling_eV_per_u½Å": 0.0002, "coupling_taken_at": "Ru_Ti(+1)", "Sommerfeld_factor_at_300_K": 1.0, "coefficient_at_300_K_cm³_per_s": 8.5e-14, "cross_section_cm²": {"150 K": 8.2e-21, "450 K": 1.9e-20}, "its_activation_energy_near_300_K_eV": 0.03}}, "agreement_between_methods": {"the_level_lies": {"in the gap's lower half": "HSE06, DD-r²SCAN and HISS", "in the gap's upper half": "r²SCAN"}, "the_lower_barrier_on_the_curves_is": {"the hole's": "HSE06 and HISS", "neither, within 0.05 eV or both too high": "DD-r²SCAN and r²SCAN"}, "the_electron's_capture_is": {"inverted": "HSE06, DD-r²SCAN, HISS and r²SCAN"}, "the_hole's_capture_is": {"inverted": "HSE06, DD-r²SCAN, HISS and r²SCAN"}, "range_of_λ_among_the_hybrids_as_percent_of_its_mean": 9}, "atoms_in_HSE06": {"orbital_that_takes_the_carrier": "By Löwdin's projections at x = 0.5 and one k-point, which can make like atoms differ, it has 71% on Ru1 (mostly d), and 1% on the half of the atoms that is furthest from the defect.", "bonds_and_near_distances_that_change_most_Å_from_+1_to_0": ["O2–Ti1 1.996 → 1.901", "Ti2–O4 1.992 → 1.898", "Ti2–O3 1.998 → 1.908", "O1–Ti1 1.998 → 1.910", "Ti2–O8 1.901 → 1.985", "O7–Ti1 1.897 → 1.980"], "columns": "atom | place at x = 0, in Å from the defect's middle | move to x = 1, in Å | moments at x = 0 and 1, in μB | Bader charges likewise", "nearest_atoms": ["Ru1 | 0.00 0.00 0.00 | 0.00 0.00 0.00 | 2.03 1.48 | 2.28 1.99", "O1 | -0.89 0.88 -1.46 | -0.03 0.02 -0.07 | 0.16 0.05 | -1.12 -1.14", "O2 | 0.89 -0.90 -1.46 | 0.03 -0.03 -0.07 | 0.15 0.04 | -1.12 -1.15", "O3 | -0.90 0.88 1.46 | -0.03 0.03 0.07 | 0.15 0.05 | -1.12 -1.14", "O4 | 0.89 -0.90 1.46 | 0.02 -0.03 0.07 | 0.15 0.04 | -1.12 -1.14", "O5 | 1.38 1.37 0.00 | -0.01 -0.01 0.00 | 0.09 0.10 | -1.14 -1.16", "O6 | -1.39 -1.39 0.01 | 0.01 0.01 0.00 | 0.08 0.10 | -1.15 -1.16", "Ti1 | -0.02 -0.02 -3.00 | -0.01 -0.02 0.08 | 0.01 0.00 | 2.46 2.46", "Ti2 | 0.01 0.00 3.01 | 0.02 0.01 -0.08 | 0.01 0.01 | 2.46 2.46", "O7 | -0.90 0.88 -4.42 | 0.00 0.01 -0.02 | 0.00 0.00 | -1.22 -1.23", "O8 | -0.90 0.88 4.43 | -0.01 0.01 0.02 | 0.00 0.00 | -1.22 -1.23"]}, "curves_in_HSE06": {"columns": "x | Q in u½Å | the cell's energy in eV above its own minimum, of Ru_Ti(+1) | of Ru_Ti(0). Brackets mark a point that the curve leaves out, as one charge's electrons are changing their state there or before it, and a dash one that wasn't obtained.", "points": ["-1.85 | -4.08 | 2.625 | –", "-1.40 | -3.09 | 1.422 | –", "-0.95 | -2.09 | 0.619 | –", "-0.48 | -1.05 | 0.150 | (1.255)", "0.00 | 0.00 | 0.000 | 0.601", "0.25 | 0.55 | 0.038 | 0.338", "0.50 | 1.10 | 0.151 | 0.150", "0.75 | 1.65 | 0.334 | 0.038", "1.00 | 2.21 | 0.587 | 0.000", "1.48 | 3.27 | 1.272 | 0.143", "1.99 | 4.38 | 2.265 | 0.609", "2.49 | 5.48 | (2.941) | 1.413", "2.99 | 6.59 | – | 2.616"]}, "host_crystal": {"primitive_cell_Å": ["0.0000 0.0000 2.9532", "4.5962 0.0000 0.0000", "0.0000 4.5962 0.0000"], "supercell_matrix": [[3, 0, 2], [-3, 2, 0], [-3, 0, 2]], "nearest_image_Å": 12.8, "means_over_directions_in_r²SCAN": {"optical_permittivity": 7.0, "static_permittivity": 562.0, "mean_longitudinal_optical_phonon_meV": 95}, "masses_of_one_band_and_valley_in_HSE06": {"electron": {"density_of_states": 0.89, "harmonic_mean": 0.84}, "hole": {"density_of_states": 2.6, "harmonic_mean": 2.6}}}, "notes_on_the_results": {"notes_with_values_in_HSE06_unless_they_name_another_method": ["This Ru_Ti(+1) lies 0.04 eV above the lowest that was found at that charge. The level between the two charges' lowest states is at 1.62 eV from the valence band's edge.", "In r²SCAN the carrier changes its orbital on the defect between the minima. The curves keep to one orbital, so barriers beyond that change are less sure."]}, "run_times": ["HSE06 relaxation and search for lower electronic states in our DFT code, 3 runs (144 atoms): 49 to 63 s each on one H100.", "HSE06 in our DFT code: both charges' relaxations, the points of both curves, and the searches for lower electronic states (144 atoms): 244 s on one H100.", "HSE06 relaxation of the perfect supercell, and band edges in the primitive cell, in our DFT code (144 atoms): 18 s on one H200.", "HSE06 electron–phonon couplings with the band edges in our DFT code (144 atoms): 149 s on one H100.", "DD-r²SCAN in our DFT code: both charges' relaxations, the points of both curves, and the searches for lower electronic states (144 atoms): 279 s on one H100.", "DD-r²SCAN relaxation of the perfect supercell, and band edges in the primitive cell, in our DFT code (144 atoms): 30 s on one H200.", "HISS in our DFT code: both charges' relaxations, the points of both curves, and the searches for lower electronic states (144 atoms): 439 s on one H100.", "HISS relaxation of the perfect supercell, and band edges in the primitive cell, in our DFT code (144 atoms): 29 s on one H100.", "r²SCAN in our DFT code: both charges' relaxations, the points of both curves, and the searches for lower electronic states (144 atoms): 1,276 s on 32 vCPUs (AMD EPYC 9755).", "r²SCAN relaxation of the perfect supercell, and band edges in the primitive cell, in our DFT code (144 atoms): 14 s on 32 vCPUs (AMD EPYC)."]}